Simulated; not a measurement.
{"formula": "AgBiZnF6", "space_group": "P-31c", "property": "electronic permittivity and Born charges", "method": {"name": "HSE06 perturbation theory, with the ions held, on the structure from r²SCAN", "program": "dft", "known_error": "In our tests of HSE06 on 19 crystals without moments, the electronic permittivity was typically 2% from the measured one, and at worst 35% too low."}, "notes": ["The indices and the reflectance, at normal incidence, hold well below the gap and above the vibrations, and the polarisability is by Clausius and Mossotti's relation. A single permittivity is a mean over directions, and the single index and the reflectance follow from the mean electronic permittivity. The principal indices are listed lowest first, and the birefringence is their spread.", "Tensors have x along a and y in the plane of a and b, and a Born tensor is that of the atom at its site's listed position, with a row for each direction of the field.", "The values leave out spin–orbit coupling.", "The remaining notes are on the crystal's structure and ground state.", "r²SCAN puts Cu's and Ag's filled d levels too high, so such a compound's gap is typically 1 to 2 eV too narrow, and can close.", "With spin–orbit coupling a gap in r²SCAN is usually too narrow, so it needn't be nearer the real one than the gap without."], "caution": "Some of these results are doubtful; see the notes after them.", "values": {"electronic_permittivity": 2.61, "refractive_index": 1.62, "principal_refractive_indices": [1.553, 1.646, 1.646], "birefringence": 0.093, "reflectance_below_the_gap": 0.055, "electronic_polarisability_Å3_per_formula_unit": 11.5, "electronic_permittivity_tensor": [[2.71, 0, 0], [0, 2.71, 0], [0, 0, 2.41]], "born_charges_e": [{"site": "Ag", "mean": 1.42, "tensor": [[1.46, 0.12, 0], [-0.12, 1.46, 0], [0, 0, 1.35]]}, {"site": "Bi", "mean": 4.05, "tensor": [[4.53, 0, 0], [0, 4.53, 0], [0, 0, 3.09]]}, {"site": "Zn", "mean": 2.28, "tensor": [[2.56, 0, 0], [0, 2.56, 0], [0, 0, 1.71]]}, {"site": "F", "mean": -1.29, "tensor": [[-1.84, -0.24, 0.44], [-0.15, -1.01, -0.24], [0.52, -0.23, -1.02]]}]}, "structure": {"cell": {"a": 5.835, "c": 9.334}, "sites": [["Ag", "2b", 0, 0, 0], ["Bi", "2c", "1/3", "2/3", 0.25], ["Zn", "2d", "2/3", "1/3", 0.25], ["F", "12i", 0.0307, 0.3795, 0.6336]], "relaxed_in": "r²SCAN", "starting_structure": "a calculated one from the Alexandria database"}, "ground_state": {"method": "r²SCAN", "program": "dft", "energy_above_hull_meV_per_atom": 95, "magnetic_order": "none"}, "notes_on_the_results": {"notes": ["The structure's stability wasn't tested in HSE06. In r²SCAN a vibration at Γ is imaginary, at 67i cm⁻¹."]}, "run_times": {"this_property": ["HSE06 single point (18 atoms, 12 k-points): 9 s on 16 vCPUs (AMD EPYC).", "HSE06 DFPT permittivity and Born charges with their ground state (18 atoms, 12 k-points, further k-points of its own for the field's response): 31 s on 16 vCPUs (AMD EPYC).", "Together these used 11 vCPU-minutes."]}}